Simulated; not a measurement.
{"formula": "CaLaON", "space_group": "P4/mmm", "property": "orbital make-up of the electronic states", "method": {"name": "r²SCAN, with Löwdin's projections of the states", "program": "our DFT code", "known_error": "In our tests on 61 crystals, our DFT code and VASP agreed within 0.05 eV on a centre and 1 point on a share nine times in ten, but another choice of orbitals often changes a share by 10 to 60% of itself, and typically moves a centre by 0.1 eV, or by 0.3 for an early metal's d and 0.7 for a metal's p."}, "notes": ["Our DFT code projects the states on free atoms' orbitals, made orthogonal by Löwdin's method, and our own script averages over energy, so counts and shares are approximate.", "A shell's centre is the mean energy of the middle 80% of its filled states, over all its element's atoms, and its marks are the means around their 10% and 90% points. Its count includes its share of the bonds, so a formally empty shell has one too.", "What a shell has below the lowest energy that is counted, as in the 2s bands of N, O and F, is left out, so its count can be short.", "Energies are from the valence-band top, and states are counted down to −12 eV. A shell may have gaps between its marks, so its centre is a mean and needn't be a level. Weight in a distant band can pull a mark far out, and the centre too.", "The shares of the highest filled and the lowest empty state are means over any states that are degenerate with them. Those within 0.3 eV can differ, since a flatter band nearby can outweigh that state.", "The rest of the states lies in shells that aren't named, such as most elements' outer s, or in no orbital, as between the atoms. Most metals' empty p shells aren't projected on, so their neighbours' counts and shares take in part of that weight.", "The empty d shell of Ca is projected on for the shares, and not for the counts.", "The d shells of Ca and La are wide enough to take in part of the neighbours' states, so their weight in the filled states can be too high.", "The f shell of La is empty in the free atom, so its count is mixed in from other states, and its weight in the filled states depends much on the projection."], "caution": "The crystal's structure or ground state is in some doubt; see the notes after the results.", "values": {"filled_shells": {"La 5d": {"electrons_per_atom": 1.5, "centre_eV": -2.61, "lower_mark_eV": -5.5, "upper_mark_eV": -1.1}, "La 4f": {"electrons_per_atom": 0.2, "centre_eV": -1.93, "lower_mark_eV": -4.9, "upper_mark_eV": -0.7}, "O 2p": {"electrons_per_atom": 5.1, "centre_eV": -3.61, "lower_mark_eV": -4.3, "upper_mark_eV": -2.7}, "N 2p": {"electrons_per_atom": 4.2, "centre_eV": -1.66, "lower_mark_eV": -2.4, "upper_mark_eV": -0.6}}, "shares_within_0.3_eV_of_the_valence_band_top_percent": {"N 2p": 78, "Ca 3d": 5, "La 4f": 3, "La 5d": 3, "the rest": 10}, "shares_within_0.3_eV_of_the_conduction_band_bottom_percent": {"La 5d": 71, "Ca 3d": 22, "N 2p": 3, "La 4f": 2, "the rest": 1}, "shares_of_the_highest_filled_state_percent": {"N 2p": 86, "La 4f": 5, "the rest": 10}, "shares_of_the_lowest_empty_state_percent": {"La 5d": 76, "Ca 3d": 24}}, "structure": {"cell": {"a": 3.635, "c": 5.031}, "sites": [["Ca", "1a", 0, 0, 0], ["La", "1d", 0.5, 0.5, 0.5], ["O", "1c", 0.5, 0.5, 0], ["N", "1b", 0, 0, 0.5]], "relaxed_in": "r²SCAN", "starting_structure": "a calculated one from the Open Quantum Materials Database"}, "ground_state": {"method": "r²SCAN", "program": "our DFT code", "energy_above_hull_meV_per_atom": 71, "magnetic_order": "none"}, "notes_on_the_results": {"notes": ["The remaining notes are on the crystal's structure and ground state.", "In r²SCAN, a gap as narrow as this crystal's is often half the real one, or less."]}, "run_times": {"this_property": ["Our DFT code, r²SCAN single point with density of states, 2 runs (4 atoms, 384 k-points, 2,475-point k-mesh for the density of states): 13 s each on 4 vCPUs (AMD EPYC).", "Of these, the runs added for the analysis of the shells (methods run: r²SCAN) used 52 vCPU-seconds.", "Of these, the runs added for the analysis of the band edges (methods run: r²SCAN) used 52 vCPU-seconds.", "A calculation may also rest on runs that weren't added for it."]}}